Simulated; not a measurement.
{"formula": "RuPd2Pt2", "space_group": "R-3m", "property": "Bader charges", "method": {"name": "r²SCAN, with Bader's analysis of the density", "program": "our DFT code", "known_error": "In our tests on over 100 crystals, our DFT code's and VASP's mean charges of an element differed by 0.01 e in the median, and by about 0.3 e at most, in perchlorates, where our DFT code's match a calculation with all the electrons."}, "notes": ["A Bader charge is not an oxidation state: in a salt it's usually smaller, and in an alloy it also counts how the atoms share the space.", "Our own script averages the atoms' charges, and gives any maximum of the density on a bond between two like atoms of a non-metal or metalloid to those atoms.", "Electrons between the atoms, as in an electride, count as an atom's unless the density has a maximum there.", "The values leave out spin–orbit coupling."], "values": {"mean_charges_e": {"Ru": 0.33, "Pd": 0.02, "Pt": -0.18}, "mean_basin_volumes_Å3": {"Ru": 13.3, "Pd": 14.7, "Pt": 15.6}}, "structure": {"cell": {"a": 2.753, "c": 33.761}, "sites": [["Ru", "3a", 0, 0, 0], ["Pd", "6c", 0, 0, 0.1331], ["Pt", "6c", 0, 0, 0.3976]], "relaxed_in": "r²SCAN", "starting_structure": "a calculated one from the Alexandria database"}, "ground_state": {"method": "r²SCAN", "program": "our DFT code", "energy_above_hull_meV_per_atom": 52, "magnetic_order": "none"}, "run_times": {"this_property": ["Our DFT code, r²SCAN single point with Bader charges (5 atoms, 1,568 k-points): 28 s on 4 vCPUs (Intel Xeon)."]}}